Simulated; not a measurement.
{"formula": "Cs3Ce2AgSe6", "space_group": "C2/m", "property": "refractive index and optical absorption", "method": {"name": "r²SCAN+rVV10 by independent particles, moved to HSE06's gap, without excitons, local fields, phonons or spin–orbit coupling", "program": "dft", "known_error": "In our tests on 54 crystals with direct gaps over 1.2 eV, it missed the refractive index measured below the gap by 3% on average, while Abbe numbers were about a quarter too high, and absorption near the edge was often only half the measured."}, "notes": ["r²SCAN+rVV10 misplaces the f levels of Ce, so the transitions from or to them are unreliable.", "The onsets share the error of HSE06's gap. In our three tests on gaps that end in an empty f level, HSE06 without spin–orbit coupling lay 0 to 1.1 eV above the measured optical gap.", "Coordinates of k are in the reciprocal axes of the conventional cell.", "The remaining notes are on the crystal's structure and ground state.", "r²SCAN leaves the 4f electron of trivalent Ce at the Fermi level, which can make an insulator a metal. A partly filled 4f shell has several states in r²SCAN, and a calculation can end in one that is up to 0.1 eV per atom above the lowest.", "r²SCAN+rVV10 puts Cu's and Ag's filled d levels too high, so such a compound's gap is typically 0.6 to 1.1 eV too narrow, and can close."], "caution": "Some of these results are doubtful; see the notes after them.", "values": {"refractive_index_at_long_wavelengths": 2.56, "electronic_permittivity": 6.56, "refractive_index_at_589_nm": 2.1, "refractive_index_at_589_nm_by_polarisation": {"at 4° from a": 1.84, "along b": 1.97, "nearly perpendicular to the ab plane": 2.49}, "birefringence_at_long_wavelengths": 0.321, "birefringence_at_589_nm": 0.65, "abbe_number": null, "onset_of_direct_absorption_at_1_per_μm_eV": 1.62, "onset_above_band_gap_eV": 0.09, "onset_of_direct_absorption_at_10_per_μm_eV": 1.74, "direct_absorption_at_589_nm_per_μm": 9.8, "efficiency_of_an_ideal_solar_cell_0.5_μm_thick_by_direct_absorption_percent": 29.1}, "structure": {"cell": {"a": 7.346, "b": 12.81, "c": 8.616, "beta": 106.19}, "sites": [["Cs", "2a", 0, 0, 0], ["Cs", "4g", 0, 0.3431, 0], ["Ag", "2d", 0, 0.5, 0.5], ["Ce", "4h", 0, 0.1672, 0.5], ["Se", "4i", 0.2183, 0, 0.6819], ["Se", "8j", 0.2373, 0.3251, 0.6906]], "relaxed_in": "r²SCAN+rVV10", "starting_structure": "a calculated one from the Alexandria database"}, "ground_state": {"method": "r²SCAN+rVV10", "program": "dft", "energy_above_hull_meV_per_atom": 77, "magnetic_order": "none"}, "notes_on_the_results": {"notes": ["Every transition is moved up by 0.76 eV, which makes the least direct gap 1.55 eV, as in HSE06. That is also its band gap, to within 0.02 eV.", "The transition across r²SCAN+rVV10's least direct gap, at a point near k = (0.16, 0, −0.34), is forbidden or nearly so: its Kane energy 2|p|²/m is under 0.01 eV. No transition at that point up to 3.0 eV higher has a mean Kane energy of 1 eV.", "Some polarisation reaches 1 per μm at 1.57 eV, and at 1.70 eV all of them do, a spread of 0.13 eV. The first polarisation lies along a and the last at 26° from c, 78° apart.", "Up to 9 eV, the mean ε₂, smoothed by 0.1 eV, has peaks of 6.7 at 1.9 eV, 3.6 at 2.9 eV, 4.8 at 4.7 eV and 7.0 at 7.8 eV.", "Light of 589 nm lies above the direct gap, so the index there is the real part of a complex one, which we haven't tested and which can change fast with the wavelength. The mean index doesn't rise from 656 nm to 486, where it is 2.91 and 2.51, so it has no Abbe number.", "Sunlight (AM1.5G) offers 27.8 mA/cm² above the band gap of 1.53 eV, of which a film 500 nm thick on a mirror, with no reflection at its front, absorbs 25.6. With only the radiative loss of a perfect absorber with that gap, a film's efficiency would be 29.1%.", "Spin–orbit coupling, which is left out, narrows the band gap by 0.08 eV, and may move the onsets by as much.", "The remaining notes are on the crystal's structure and ground state.", "Its Ce comes out tetravalent, with no moment, which is doubtful in a compound without N, O, F or Cl: in our tests Ce was trivalent in all 30 such compounds that had a gap and a measured structure, though most of their formulas ask for that. So the real crystal, if it exists, may have moments on Ce, and then a narrower gap or none, whatever the method's usual error."]}, "run_times": {"this_property": ["HSE06 single point with band energies (12 atoms, 45 k-points, bands at 9 k-points): 7.8 min on 16 vCPUs (Intel Xeon).", "r²SCAN+rVV10 single point with independent-particle optics (12 atoms, 100 k-points, 175 bands, k·p interpolation between the k-points): 45 s on 16 vCPUs (Intel Xeon).", "r²SCAN+rVV10 single point with independent-particle optics (12 atoms, 100 k-points, 1 k-point for the optics, 44 empty bands): 42 s on 16 vCPUs (Intel Xeon).", "Together these used 2.5 vCPU-hours."]}}